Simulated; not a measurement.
{"formula": "Sm4GaSbS9", "space_group": "Aea2", "property": "the gap in a hybrid whose exact exchange follows the crystal's screening at every distance", "method": {"name": "a range-separated dielectric-dependent hybrid, starting from the crystal as relaxed in r²SCAN", "program": "dft", "run_in": "DD-RSH-CAM", "in_general": "DD-RSH-CAM (Chen et al., 2018, Phys. Rev. Materials 2, 073803) has full exact exchange at short range, and at long range a share 1/ε∞, by r²SCAN. Elements beyond Ni bring spin–orbit coupling, except beside some lanthanides. Zero-point motion is omitted. On 37 semiconductors without O or Cu, at measured cells, its mean error was 0.16 eV, and plain HSE06's 0.22. Many oxides' gaps are 0.5 to 1 eV too wide. The DFT code gives the permittivity, the screening and the levels. Our own scripts fit the range, and find the band edges, taking levels between the k-mesh's points from a like hybrid of shorter range.", "caveats": ["Our PAW files hold the 4f electrons of Sm in the core, as those of a trivalent ion, so its 4f moments and levels are left out unless a method treats that shell by name."]}, "notes": ["The DFT code calculated the crystal as relaxed in r²SCAN, with no atom moved, and made its orbitals self-consistent in the dielectric-dependent hybrid DD-RSH-CAM. Here its share of exact exchange falls from 100% at short range to 14.0% at long range, and the rest is PBE's. The share is half way down when two electrons are 0.38 Å apart.", "The 4f electrons of Sm are held in the core, so this is the gap between the other bands, and any 4f level inside it is missed. The hybrid's stated error wasn't measured on such crystals.", "The DFT code can't include spin–orbit coupling with that core, and with Sb present the coupling may narrow the gap, by anything from next to nothing to some tenths of an eV or more."], "values": {"band_gap_by_DD-RSH-CAM_in_eV": 3.32, "excess_of_the_least_direct_gap_over_the_band_gap_by_DD-RSH-CAM_in_eV": 0.06, "electronic_permittivity_by_r²SCAN": 7.15, "inverse_range_of_the_screening_in_Å⁻¹": 1.27}, "structure": {"cell": {"a": 13.695, "b": 14.084, "c": 14.335}, "sites": [["Sm", "8b", 0.1, 0.1726, 0], ["Sm", "8b", 0.1042, 0.1105, 0.45], ["Sm", "8b", 0.1836, 0.1663, 0.7178], ["Sm", "8b", 0.1864, 0.391, 0.4904], ["Ga", "8b", 0.0917, 0.3956, 0.2271], ["Sb", "8b", 0.1137, 0.4218, 0.7636], ["S", "4a", 0, 0, 0.0067], ["S", "4a", 0, 0, 0.6375], ["S", "8b", 0.0081, 0.1922, 0.8203], ["S", "8b", 0.0692, 0.2533, 0.5752], ["S", "8b", 0.0806, 0.0927, 0.2533], ["S", "8b", 0.1001, 0.4094, 0.9342], ["S", "8b", 0.1883, 0.303, 0.1328], ["S", "8b", 0.1986, 0.4863, 0.3133], ["S", "8b", 0.2454, 0.2332, 0.3853], ["S", "8b", 0.2473, 0.0581, 0.0702]], "relaxed_in": "r²SCAN", "starting_structure": "a measured one from the Crystallography Open Database"}, "notes_on_the_results": {"notes": ["The share at long range is the inverse of the electronic permittivity, which by perturbation theory in r²SCAN is 7.15, the mean of the principal values 6.75, 7.09 and 7.60.", "The inverse range, μ = 1.27 Å⁻¹, is fitted to the screening, as calculated at 3150 wavevectors in the random-phase approximation on r²SCAN's bands.", "Band gap in DD-RSH-CAM, without spin–orbit coupling: 3.32 eV, indirect, from a point near k = (0.33, 0, 0) to Γ. At their nearest, the two edges' k-points lie 0.15 Å⁻¹ apart. The least direct gap is 3.37 eV, at a point near k = (0.33, 0, 0). Here k is in the reciprocal axes of the conventional cell."]}, "run_times": {"this_calculation": ["r²SCAN DFPT permittivity and Born charges with their ground state (60 atoms, 16 k-points, 72-point k-mesh for the field's response in a reduced basis): 38 min on 32 vCPUs (Intel Xeon).", "RPA@r²SCAN dielectric matrix at one q-point with its ground state (60 atoms, 1 k-point, 5,767 empty bands, 100 eV screening cutoff): 12 min on 16 vCPUs (AMD EPYC).", "DD-RSH-CAM single point (60 atoms, 4 k-points): 8.5 min on 32 vCPUs (AMD EPYC).", "DD-RSH-CAM's screened stand-in single point with band energies (60 atoms, 4 k-points, bands at 4 k-points): 20 min on 32 vCPUs (Intel Xeon).", "Together these used 39 vCPU-hours."]}}